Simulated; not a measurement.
{"formula": "AuGeS", "space_group": "Pca2_1", "property": "Mössbauer parameters", "of": {"nucleus": "197Au"}, "method": {"name": "r²SCAN", "program": "dft", "known_error": "Those of linear gold(I) were 11 to 38% too small, and those of square-planar gold(III) up to 1.9 mm/s off, most of all where the measured one is near zero."}, "notes": ["Spin–orbit coupling is left out, which can move the gradients at and beside Au. In our tests it moved some heavy elements' by next to nothing, and Bi's in Bi₂Se₃ by over half.", "Where the asymmetry is near 1, the signs and Vzz's axis say little."], "structure": {"cell": {"a": 6.076, "b": 6.112, "c": 6.367}, "sites": [["Au", "4a", 0.0065, 0.2452, 0], ["Ge", "4a", 0.1055, 0.1373, 0.3847], ["S", "4a", 0.1136, 0.6398, 0.0866]], "relaxed_in": "r²SCAN", "starting_structure": "a calculated one from the Alexandria database"}, "values": {"sites": {"Au": {"isomer_shift_mm_per_s": null, "quadrupole_splitting_mm_per_s": 1.08, "Vzz_1e21_V_per_m2": 8.87, "asymmetry": 0.96, "Vzz_axis": "at 80° to its shortest bond (to Ge)"}}}, "ground_state": {"method": "r²SCAN", "program": "dft", "energy_above_hull_meV_per_atom": 67, "magnetic_order": "none"}, "notes_on_the_results": {"notes": ["The parameters are for atoms at rest. Velocities are for the γ ray of 77.3 keV. The splitting has the sign of eQVzz, for the ground level's tabulated quadrupole moment Q of +547 mb (Stone, IAEA, INDC(NDS)-0833, 2021).", "At Au the isomer shift comes out as +2.10 mm/s.", "By Löwdin's projections in the DFT code, Au's d orbitals hold 9.48 electrons, and dxy + dx²−y² − (dxz + dyz)/2 − dz² is −0.08, with z along the axis of Vzz. These counts move charge from anions to cations, so they compare only between sites with like neighbours, and to about 0.03 electron. A positive imbalance makes Vzz more positive, but uneven p orbitals, which aren't counted, often outweigh it.", "The isomer shift is against a source in Pt, from the density at the nucleus by a straight line that is fitted to the measured shifts of 12 sites. It misses those by nearly a fifth of their range, so the shift isn't given as a value."]}, "run_times": {"this_property": ["r²SCAN single point with electric field gradients (12 atoms, 810 k-points): 1.9 min on 4 vCPUs (Intel Xeon).", "r²SCAN single point with electric field gradients on a coarser k-mesh as a check (12 atoms, 360 k-points): 31 s on 4 vCPUs (Intel Xeon).", "r²SCAN single point (12 atoms, 360 k-points): 48 s on 4 vCPUs (AMD EPYC).", "Together these used 13 vCPU-minutes."]}}